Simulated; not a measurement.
{"formula": "AsP", "space_group": "P2/m", "property": "band gap", "method": {"name": "HSE06, without phonons or spin–orbit coupling", "program": "dft", "known_error": "In our tests HSE06 closed several narrow gaps, of up to 0.3 eV, and an optical one of 0.75 eV. A zero can also be false where the real crystal has a lower symmetry."}, "caution": "The crystal's structure or ground state is in some doubt; see the notes after the results.", "values": {"band_gap_eV": 0.0}, "measured": ["Measured on P0.5As0.5 (alloy, Cmce): band gap 0.26 eV (absorption edge from polarised infrared reflection).", "Measured on AsP (alloy, Cmce): band gap 0.23 eV (FTIR absorption)."], "structure": {"cell": {"a": 4.522, "b": 3.48, "c": 5.783, "beta": 105.17}, "sites": [["As", "2m", 0.02, 0, 0.2851], ["P", "2n", 0.3767, 0.5, 0.3072]], "relaxed_in": "r²SCAN+rVV10", "starting_structure": "a calculated one from the Alexandria database"}, "ground_state": {"method": "r²SCAN+rVV10", "program": "dft", "energy_above_hull_meV_per_atom": 37, "band_gap_eV": 0.0, "magnetic_order": "none"}, "notes_on_the_results": {"notes": ["The valence and conduction bands overlap, by at least 0.12 eV.", "The remaining notes are on the crystal's structure and ground state.", "Another structure of this formula, one from the Materials Project in space group C2/m, lies 12 meV per atom below the crystal.", "The ground state's bands, in r²SCAN+rVV10, touch or overlap only slightly, and that functional can close a real gap."]}, "run_times": {"this_property": ["HSE06 single point with band energies (4 atoms, 180 k-points, bands at 9 k-points): 13 s on 16 vCPUs (AMD EPYC)."]}}